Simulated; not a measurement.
{"formula": "Gd3AlC", "space_group": "Pm-3m", "property": "optical response and colour of a metal", "method": {"name": "r²SCAN", "program": "dft", "known_error": "In our tests on 21 metals, its reflectance near 633 nm missed the measured one by 4 percentage points in the median, but by 19 to 28 in copper, TiN and AuAl₂, and in an earlier test by 38 in VN."}, "notes": ["The spectrum is that of independent particles, without local fields or spin–orbit coupling. The free electrons' damping isn't calculated, but taken as 0.1 eV. The transitions between bands are smeared by 0.1 eV, and their lifetimes, which would smooth peaks and dips, are left out.", "A reflectance is a flat surface's at normal incidence, and the colour is that of its mirror reflection in daylight. They and ε are means over polarisations. The film is free-standing and has that mean ε, and the sunlight is AM1.5G. The sphere is far smaller than the wavelength, and a value for a range is a mean over photon energy. The dip is the lowest clear local minimum from 390 to 750 nm, and its place is only rough.", "The remaining notes are on the crystal's structure and ground state.", "r²SCAN can choose the wrong magnetic order in a metal."], "caution": "Some of these results are doubtful; see the notes after them.", "structure": {"cell": {"a": 4.944}, "sites": [["Gd", "3c", 0, 0.5, 0.5], ["Al", "1a", 0, 0, 0], ["C", "1b", 0.5, 0.5, 0.5]], "relaxed_in": "r²SCAN", "starting_structure": "a calculated one from the Materials Project"}, "values": {"unscreened_plasma_energy_of_free_electrons_eV": null, "lowest_plasmon_eV": null, "interband_onset_eV": null, "reflectance_percent": {"450 nm": 43, "550 nm": 48, "633 nm": 47, "650 nm": 47}, "permittivity_at_633_nm": {"ε1": 7.4, "ε2": 18}, "dip_in_reflectance": {"wavelength_nm": 420, "reflectance_percent": 41}, "interband_ε2": {"0.5 eV": 31, "0.75 eV": 23, "1 eV": 20, "1.25 eV": 18, "1.5 eV": 17, "2 eV": 18, "3 eV": 12, "5 eV": 6.9}, "colour_CIELAB": {"L*": 75, "a*": -2, "b*": 5, "C*": 6}, "sunlight_absorbed_by_an_opaque_piece_percent": 53, "daylight_through_a_10_nm_film_percent": 26, "width_of_hyperbolic_range_eV": null, "absorption_of_a_small_sphere_in_water_um2_per_um3": {"400 to 700 nm": 15, "700 to 1350 nm": 5.0}, "mean_interband_ε2_from_800_to_2500_nm": 21}, "ground_state": {"method": "r²SCAN", "program": "dft", "energy_above_hull_meV_per_atom": 0, "magnetic_order": "antiferromagnetic"}, "notes_on_the_results": {"notes": ["In this method it is a semimetal, whose few free carriers depend on how the Fermi level is smeared. Their plasma energy comes out about 0.6 eV, which is too rough to count as a value, and the plasmon gets none either.", "Up to 8 eV, the mean ε₂ of the transitions between bands has a local peak of 4.8 at 6.6 eV. It is already over 1 at 0.3 eV, the lowest energy that is looked at, so no onset is given.", "Between 0.5 and 5 eV, a small sphere of it in water absorbs with its most prominent peak at 3.88 eV, where its cross-section for each volume is 47 μm² per μm³ and ε is −0.57 + 7.3i for the polarisation that absorbs most. By 5 eV that cross-section has risen further, to 74. The sphere's plasmon needs ε₁ near −3.5 and a small ε₂.", "From 4.19 eV to 4.26 eV, ε₁ is negative for one polarisation and positive for another. But to count as hyperbolic it has to be larger in size than ε₂ in both, and no such range is 0.05 eV wide. Within that stretch it comes nearest at 4.21 eV, where ε is −0.33 + 9.4i along a and 0.25 + 9.1i along c.", "These are the figures of the magnetic order that is given, and can change much with that order. The plasma energy and colour can be far off if the moments are false. Its magnetic order, with its orbitals, has less symmetry than the structure, and so adds to any difference between polarisations. Domains, or warmth, would average that part out. r²SCAN misplaces the f levels of Gd, so the transitions from or to them are unreliable.", "The order of its spins splits polarisations that the structure makes alike, so its contrast between polarisations and any hyperbolic range may owe something to that order, and aren't given as values.", "The remaining notes are on the crystal's structure and ground state.", "In its magnetic order, a distortion strains the crystal by up to 0.3% and shifts atoms by up to 0.05 Å, which is averaged out in the structure that is given."]}, "run_times": {"this_property": ["r²SCAN single point with independent-particle optics (10 atoms, 432 k-points, 140 empty bands, spin-polarised): 43 min on 16 vCPUs (AMD EPYC)."]}}